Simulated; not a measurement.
{"series": "Selective deposition: a molecule's loss from a layer of BuSH [butanethiol] on amorphous HfO₂ with 6.7 OH per nm², by each co-reactant", "what_changes": "the co-reactant", "about": "These values are gathered from the members' own records, and the series may have further members that aren't given here. A pair of members is compared in the methods that have both. The methods disagree on it if two put it in opposite orders, each by more than any stated margin, and it's otherwise too close to tell if one is within that margin. Signs are counted likewise. A percentage is null where the mean size is within the margin. Agreement between methods doesn't show that they're right.", "quantities": [{"quantity": "the energy of the fastest reaction's top, from the reactants, in eV", "methods_and_checks": ["Each member is the first loss from one small, full layer, of a molecule from its better-held half (or of the nearest pairs, for a disulfide). A molecule's going back as it came is left out of the losses by heat. Which sorts were searched depends on what lies near those molecules, such as a proton of the face's, so a difference between members may be their packings' doing. A lower path, or another reaction altogether, may exist. Plane-wave PAW DFT on slabs in the DFT code. Learned potentials proposed the structures, r²SCAN+rVV10 converged them, and any other method is a single point on those. Energies have no zero-point terms. The fastest of the searched reactions is taken for each member, by transition-state theory at 250 °C and 10 Pa, so its sort can change along the series. No rate can exceed the gas's collisions with a site. A star marks what is bound to the surface, and an amorphous face is one small patch, whose sites may not be typical. A product can fall back until its by-product leaves, or until a further step uses it up, which is assumed to take a second. An H atom that splits off an arriving molecule on a metal is assumed not to return. This method's transition states missed our check against measurements: r²SCAN+rVV10 put 18 of 19, mostly of small molecules on silicon and metals, lower against the gas than experiments do, and was off by 0.38 eV on average (76% of their mean size, or 3.7 decades in a rate at 250 °C), and rev-vdW-DF2 by 0.30 eV (59%). A second check judged r²SCAN+rVV10's mean errors by pass marks that we fixed beforehand. Its measurements are mostly of small molecules, and its desorptions mostly of weakly bound ones, near 200 K. The 55 free-energy barriers to desorption from metals were 22% off, mostly too high, which passes, but is no better than guessing one value for all (rev-vdW-DF2 was 30% off, mostly too low, and misses). Without Au and Ag r²SCAN+rVV10's error is 32%, which would miss. The 31 on bare oxides and graphite were 18% off, which passes (rev-vdW-DF2 was 29% off, and misses). The 20 prefactors of desorption were 1.5 decades off, mostly too high, which only just passes, but is no better than guessing one value for all. The 16 free-energy barriers to a first reaction on metals were 26% off, mostly too low, which misses (rev-vdW-DF2 was 26% off, mostly too low, and misses). The 14 free-energy barriers to a layer's decomposition on metals were 51% off, mostly too high, which misses, and is no better than guessing one value for all (rev-vdW-DF2 was 50% off, and misses). The worst was four times too high, in a perfect layer that left its fragments no free site, and 3 more layers gave no value. The 10 chances that a precursor reacts at a collision were 4.2 decades off, too high in 8, which misses, and is no better than guessing one value for all (rev-vdW-DF2 was 4.0 decades off, too high in 8, and misses). About half of those references are our estimates from the dose that saturates a face, whereas the calculation is for its best site. The 12 chances that H₂ or CH₄ reacts at a collision with a metal were 1.6 decades off, too high in 12, which passes (rev-vdW-DF2 was 1.0 decades off, too high in 10, and passes). The 43 full layers' densities were 27% off, which misses. On metals the outcome was right for 42 of 43 molecules that react on heating, and 18 of 27 that leave whole, which misses. Another 5 of its slowest cases hadn't ended. No rate was checked for a precursor of Mo, Ru or Hf, on a native oxide, or for any precursor on a layer. These are calculated steps on ideal slabs, and no forecast of whether or where a film grows, even where the methods agree. A rule that we built on such steps called 22 of 50 published cases of selective deposition rightly (44%), where always saying “no selectivity” gets 25."], "members": [{"member": "H₂ [hydrogen]", "note": "C₄H₉S* + H₂ → BuSH + H*. In r²SCAN+rVV10 its products lie 0.41 eV above that top, which can matter more to its rate. The layer is crowded, in that its weakest molecule gains 0.3 eV less than a lone one in r²SCAN+rVV10. Any one molecule's loss can relieve that, so a fast loss may only thin the layer.", "r²SCAN+rVV10": 1.83, "rev-vdW-DF2": 1.82, "optB88-vdW": 1.84, "HSE06-D3(BJ)": 1.81, "ωB97M-V": 1.86}, {"member": "H₂O [water]", "note": "C₄H₉S* + H₂O → BuSH + OH*. A stretch of its way has no located saddle, and a higher one may lie there. The layer is crowded, in that its weakest molecule gains 0.3 eV less than a lone one in r²SCAN+rVV10. Any one molecule's loss can relieve that, so a fast loss may only thin the layer. ", "r²SCAN+rVV10": 0.12, "rev-vdW-DF2": 0.21, "optB88-vdW": 0.2, "HSE06-D3(BJ)": 0.31, "ωB97M-V": 0.27}], "agreement": {"margin": 0.03, "all methods": {"on_each_member's_sign": {"agree": 2, "disagree": 0}, "on_each_pair's_order": {"agree": 1, "disagree": 0}}, "rev-vdW-DF2 against r²SCAN+rVV10": {"on_each_member's_sign": {"agree": 2, "disagree": 0}, "on_each_pair's_order": {"agree": 1, "disagree": 0}, "mean_difference": 0.04, "mean_absolute_difference_as_percent_of_the_mean_size": 5.1, "mean_absolute_difference_in_changes_between_members_as_percent_of_their_mean_size": 5.8}, "optB88-vdW against r²SCAN+rVV10": {"on_each_member's_sign": {"agree": 2, "disagree": 0}, "on_each_pair's_order": {"agree": 1, "disagree": 0}, "mean_difference": 0.045, "mean_absolute_difference_as_percent_of_the_mean_size": 4.6, "mean_absolute_difference_in_changes_between_members_as_percent_of_their_mean_size": 4.1}, "HSE06-D3(BJ) against r²SCAN+rVV10": {"on_each_member's_sign": {"agree": 2, "disagree": 0}, "on_each_pair's_order": {"agree": 1, "disagree": 0}, "mean_difference": 0.085, "mean_absolute_difference_as_percent_of_the_mean_size": 10.8, "mean_absolute_difference_in_changes_between_members_as_percent_of_their_mean_size": 12.3}, "ωB97M-V against r²SCAN+rVV10": {"on_each_member's_sign": {"agree": 2, "disagree": 0}, "on_each_pair's_order": {"agree": 1, "disagree": 0}, "mean_difference": 0.09, "mean_absolute_difference_as_percent_of_the_mean_size": 9.2, "mean_absolute_difference_in_changes_between_members_as_percent_of_their_mean_size": 7.0}}}, {"quantity": "the fastest reaction's barrier from the bound molecule, in eV", "methods_and_checks": ["Each member is the first loss from one small, full layer, of a molecule from its better-held half (or of the nearest pairs, for a disulfide). A molecule's going back as it came is left out of the losses by heat. Which sorts were searched depends on what lies near those molecules, such as a proton of the face's, so a difference between members may be their packings' doing. A lower path, or another reaction altogether, may exist. Plane-wave PAW DFT on slabs in the DFT code. Learned potentials proposed the structures, r²SCAN+rVV10 converged them, and any other method is a single point on those. Energies have no zero-point terms. The fastest of the searched reactions is taken for each member, by transition-state theory at 250 °C and 10 Pa, so its sort can change along the series. No rate can exceed the gas's collisions with a site. A star marks what is bound to the surface, and an amorphous face is one small patch, whose sites may not be typical. A product can fall back until its by-product leaves, or until a further step uses it up, which is assumed to take a second. An H atom that splits off an arriving molecule on a metal is assumed not to return. This method's transition states missed our check against measurements: r²SCAN+rVV10 put 18 of 19, mostly of small molecules on silicon and metals, lower against the gas than experiments do, and was off by 0.38 eV on average (76% of their mean size, or 3.7 decades in a rate at 250 °C), and rev-vdW-DF2 by 0.30 eV (59%). A second check judged r²SCAN+rVV10's mean errors by pass marks that we fixed beforehand. Its measurements are mostly of small molecules, and its desorptions mostly of weakly bound ones, near 200 K. The 55 free-energy barriers to desorption from metals were 22% off, mostly too high, which passes, but is no better than guessing one value for all (rev-vdW-DF2 was 30% off, mostly too low, and misses). Without Au and Ag r²SCAN+rVV10's error is 32%, which would miss. The 31 on bare oxides and graphite were 18% off, which passes (rev-vdW-DF2 was 29% off, and misses). The 20 prefactors of desorption were 1.5 decades off, mostly too high, which only just passes, but is no better than guessing one value for all. The 16 free-energy barriers to a first reaction on metals were 26% off, mostly too low, which misses (rev-vdW-DF2 was 26% off, mostly too low, and misses). The 14 free-energy barriers to a layer's decomposition on metals were 51% off, mostly too high, which misses, and is no better than guessing one value for all (rev-vdW-DF2 was 50% off, and misses). The worst was four times too high, in a perfect layer that left its fragments no free site, and 3 more layers gave no value. The 10 chances that a precursor reacts at a collision were 4.2 decades off, too high in 8, which misses, and is no better than guessing one value for all (rev-vdW-DF2 was 4.0 decades off, too high in 8, and misses). About half of those references are our estimates from the dose that saturates a face, whereas the calculation is for its best site. The 12 chances that H₂ or CH₄ reacts at a collision with a metal were 1.6 decades off, too high in 12, which passes (rev-vdW-DF2 was 1.0 decades off, too high in 10, and passes). The 43 full layers' densities were 27% off, which misses. On metals the outcome was right for 42 of 43 molecules that react on heating, and 18 of 27 that leave whole, which misses. Another 5 of its slowest cases hadn't ended. No rate was checked for a precursor of Mo, Ru or Hf, on a native oxide, or for any precursor on a layer. These are calculated steps on ideal slabs, and no forecast of whether or where a film grows, even where the methods agree. A rule that we built on such steps called 22 of 50 published cases of selective deposition rightly (44%), where always saying “no selectivity” gets 25."], "members": [{"member": "H₂ [hydrogen]", "note": "C₄H₉S* + H₂ → BuSH + H*. In r²SCAN+rVV10 its products lie 0.41 eV above that top, which can matter more to its rate. The layer is crowded, in that its weakest molecule gains 0.3 eV less than a lone one in r²SCAN+rVV10. Any one molecule's loss can relieve that, so a fast loss may only thin the layer.", "r²SCAN+rVV10": 1.86, "rev-vdW-DF2": 1.85, "optB88-vdW": 1.89, "HSE06-D3(BJ)": 1.83, "ωB97M-V": 1.91}, {"member": "H₂O [water]", "note": "C₄H₉S* + H₂O → BuSH + OH*. A stretch of its way has no located saddle, and a higher one may lie there. The layer is crowded, in that its weakest molecule gains 0.3 eV less than a lone one in r²SCAN+rVV10. Any one molecule's loss can relieve that, so a fast loss may only thin the layer. ", "r²SCAN+rVV10": 0.83, "rev-vdW-DF2": 0.77, "optB88-vdW": 0.82, "HSE06-D3(BJ)": 0.87, "ωB97M-V": 0.98}], "agreement": {"margin": 0.03, "all methods": {"on_each_member's_sign": {"agree": 2, "disagree": 0}, "on_each_pair's_order": {"agree": 1, "disagree": 0}}, "rev-vdW-DF2 against r²SCAN+rVV10": {"on_each_member's_sign": {"agree": 2, "disagree": 0}, "on_each_pair's_order": {"agree": 1, "disagree": 0}, "mean_difference": -0.035, "mean_absolute_difference_as_percent_of_the_mean_size": 2.6, "mean_absolute_difference_in_changes_between_members_as_percent_of_their_mean_size": 4.9}, "optB88-vdW against r²SCAN+rVV10": {"on_each_member's_sign": {"agree": 2, "disagree": 0}, "on_each_pair's_order": {"agree": 1, "disagree": 0}, "mean_difference": 0.01, "mean_absolute_difference_as_percent_of_the_mean_size": 1.5, "mean_absolute_difference_in_changes_between_members_as_percent_of_their_mean_size": 3.9}, "HSE06-D3(BJ) against r²SCAN+rVV10": {"on_each_member's_sign": {"agree": 2, "disagree": 0}, "on_each_pair's_order": {"agree": 1, "disagree": 0}, "mean_difference": 0.005, "mean_absolute_difference_as_percent_of_the_mean_size": 2.6, "mean_absolute_difference_in_changes_between_members_as_percent_of_their_mean_size": 6.8}, "ωB97M-V against r²SCAN+rVV10": {"on_each_member's_sign": {"agree": 2, "disagree": 0}, "on_each_pair's_order": {"agree": 1, "disagree": 0}, "mean_difference": 0.1, "mean_absolute_difference_as_percent_of_the_mean_size": 7.4, "mean_absolute_difference_in_changes_between_members_as_percent_of_their_mean_size": 9.7}}}, {"quantity": "the fastest reaction's effective free-energy barrier G at 250 °C and 10 Pa, in eV, such that its rate for a site is (kT/h) exp(−G/kT)", "methods_and_checks": ["Each member is the first loss from one small, full layer, of a molecule from its better-held half (or of the nearest pairs, for a disulfide). A molecule's going back as it came is left out of the losses by heat. Which sorts were searched depends on what lies near those molecules, such as a proton of the face's, so a difference between members may be their packings' doing. A lower path, or another reaction altogether, may exist. Plane-wave PAW DFT on slabs in the DFT code. Learned potentials proposed the structures, r²SCAN+rVV10 converged them, and any other method is a single point on those. Energies have no zero-point terms. The fastest of the searched reactions is taken for each member, by transition-state theory at 250 °C and 10 Pa, so its sort can change along the series. No rate can exceed the gas's collisions with a site. A star marks what is bound to the surface, and an amorphous face is one small patch, whose sites may not be typical. A product can fall back until its by-product leaves, or until a further step uses it up, which is assumed to take a second. An H atom that splits off an arriving molecule on a metal is assumed not to return. This method's transition states missed our check against measurements: r²SCAN+rVV10 put 18 of 19, mostly of small molecules on silicon and metals, lower against the gas than experiments do, and was off by 0.38 eV on average (76% of their mean size, or 3.7 decades in a rate at 250 °C), and rev-vdW-DF2 by 0.30 eV (59%). A second check judged r²SCAN+rVV10's mean errors by pass marks that we fixed beforehand. Its measurements are mostly of small molecules, and its desorptions mostly of weakly bound ones, near 200 K. The 55 free-energy barriers to desorption from metals were 22% off, mostly too high, which passes, but is no better than guessing one value for all (rev-vdW-DF2 was 30% off, mostly too low, and misses). Without Au and Ag r²SCAN+rVV10's error is 32%, which would miss. The 31 on bare oxides and graphite were 18% off, which passes (rev-vdW-DF2 was 29% off, and misses). The 20 prefactors of desorption were 1.5 decades off, mostly too high, which only just passes, but is no better than guessing one value for all. The 16 free-energy barriers to a first reaction on metals were 26% off, mostly too low, which misses (rev-vdW-DF2 was 26% off, mostly too low, and misses). The 14 free-energy barriers to a layer's decomposition on metals were 51% off, mostly too high, which misses, and is no better than guessing one value for all (rev-vdW-DF2 was 50% off, and misses). The worst was four times too high, in a perfect layer that left its fragments no free site, and 3 more layers gave no value. The 10 chances that a precursor reacts at a collision were 4.2 decades off, too high in 8, which misses, and is no better than guessing one value for all (rev-vdW-DF2 was 4.0 decades off, too high in 8, and misses). About half of those references are our estimates from the dose that saturates a face, whereas the calculation is for its best site. The 12 chances that H₂ or CH₄ reacts at a collision with a metal were 1.6 decades off, too high in 12, which passes (rev-vdW-DF2 was 1.0 decades off, too high in 10, and passes). The 43 full layers' densities were 27% off, which misses. On metals the outcome was right for 42 of 43 molecules that react on heating, and 18 of 27 that leave whole, which misses. Another 5 of its slowest cases hadn't ended. No rate was checked for a precursor of Mo, Ru or Hf, on a native oxide, or for any precursor on a layer. These are calculated steps on ideal slabs, and no forecast of whether or where a film grows, even where the methods agree. A rule that we built on such steps called 22 of 50 published cases of selective deposition rightly (44%), where always saying “no selectivity” gets 25."], "members": [{"member": "H₂ [hydrogen]", "note": "C₄H₉S* + H₂ → BuSH + H*. In r²SCAN+rVV10 its products lie 0.41 eV above that top, which can matter more to its rate. In r²SCAN+rVV10 that rate is 10^-15.2 s⁻¹. The layer is crowded, in that its weakest molecule gains 0.3 eV less than a lone one in r²SCAN+rVV10. Any one molecule's loss can relieve that, so a fast loss may only thin the layer.", "r²SCAN+rVV10": 2.93, "rev-vdW-DF2": 2.91, "optB88-vdW": 2.95, "HSE06-D3(BJ)": 2.92, "ωB97M-V": 2.95}, {"member": "H₂O [water]", "note": "C₄H₉S* + H₂O → BuSH + OH*. A stretch of its way has no located saddle, and a higher one may lie there. In r²SCAN+rVV10 that rate is 10^-0.9 s⁻¹. The layer is crowded, in that its weakest molecule gains 0.3 eV less than a lone one in r²SCAN+rVV10. Any one molecule's loss can relieve that, so a fast loss may only thin the layer. ", "r²SCAN+rVV10": 1.45, "rev-vdW-DF2": 1.54, "optB88-vdW": 1.53, "HSE06-D3(BJ)": 1.64, "ωB97M-V": 1.6}], "agreement": {"margin": 0.05, "all methods": {"on_each_member's_sign": {"agree": 2, "disagree": 0}, "on_each_pair's_order": {"agree": 1, "disagree": 0}}, "rev-vdW-DF2 against r²SCAN+rVV10": {"on_each_member's_sign": {"agree": 2, "disagree": 0}, "on_each_pair's_order": {"agree": 1, "disagree": 0}, "mean_difference": 0.035, "mean_absolute_difference_as_percent_of_the_mean_size": 2.5, "mean_absolute_difference_in_changes_between_members_as_percent_of_their_mean_size": 7.4}, "optB88-vdW against r²SCAN+rVV10": {"on_each_member's_sign": {"agree": 2, "disagree": 0}, "on_each_pair's_order": {"agree": 1, "disagree": 0}, "mean_difference": 0.05, "mean_absolute_difference_as_percent_of_the_mean_size": 2.3, "mean_absolute_difference_in_changes_between_members_as_percent_of_their_mean_size": 4.1}, "HSE06-D3(BJ) against r²SCAN+rVV10": {"on_each_member's_sign": {"agree": 2, "disagree": 0}, "on_each_pair's_order": {"agree": 1, "disagree": 0}, "mean_difference": 0.09, "mean_absolute_difference_as_percent_of_the_mean_size": 4.6, "mean_absolute_difference_in_changes_between_members_as_percent_of_their_mean_size": 13.5}, "ωB97M-V against r²SCAN+rVV10": {"on_each_member's_sign": {"agree": 2, "disagree": 0}, "on_each_pair's_order": {"agree": 1, "disagree": 0}, "mean_difference": 0.085, "mean_absolute_difference_as_percent_of_the_mean_size": 3.9, "mean_absolute_difference_in_changes_between_members_as_percent_of_their_mean_size": 8.8}}}]}